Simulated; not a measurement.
{"formula": "ZnO", "space_group": "F-43m", "property": "point defect", "of": {"defect": "interstitial O"}, "method": {"name": "DD-RSH-CAM supercell at one k-point, with the atoms held where r²SCAN left them after a search in PBEsol, and corrected for its size", "program": "VASP 6.6.1, with our DFT code for the band gap and the permittivities, and pydefect 0.10.1 for the correction", "known_error": "This sort of defect wasn't checked systematically, but donors' levels deeper than 0.1 eV were 0.4 eV from measured ones on average, and anion vacancies' 0.2 eV."}, "notes": ["Only the nearest neighbours are listed, so longer bonds may be left out.", "In our tests on nine oxides of Zn, Cd or main-group metals, DD-RSH-CAM's gap was always wider than the measured one, by 0.7 eV on average. So this gap may be too wide, and levels may lie nearer one edge or both than is given.", "The remaining notes are on the crystal's structure and ground state.", "A real form can lie above another if it is made at high pressure or temperature. DFT can also misrank two forms, as r²SCAN puts rutile above anatase, and hcp Co above bcc.", "The gap of an oxide of Zn, Cd, In or tetravalent Sn in r²SCAN is often half the real one."], "caution": "Some of these results are doubtful; see the notes after them.", "structure": {"cell": {"a": 4.553}, "sites": [["Zn", "4a", 0, 0, 0], ["O", "4c", 0.25, 0.25, 0.25]], "relaxed_in": "r²SCAN", "starting_structure": "a calculated one from the Materials Project"}, "values": {"host_band_gap_eV": 3.73, "stable_charges": [0], "transition_levels": []}, "ground_state": {"method": "r²SCAN", "program": "our DFT code", "energy_above_hull_meV_per_atom": 9, "magnetic_order": "none"}, "notes_on_the_results": {"notes": ["Charges from +2 to −2 were calculated, in a supercell of 54 atoms whose images lie 9.7 Å apart. There, at one mean-value k-point, away from Γ, VASP relaxed 22 defect structures with PBEsol, and then, with r²SCAN, the best at each charge that the defect held. A relaxation stops, often at its first step in the second functional, once it is predicted to gain under 4 meV more in the first or 8 meV in the second, and that gain is counted. One that runs out of steps may have up to 50 meV left. The size correction (after Kumagai and Oba) uses a static permittivity of 9.3.", "VASP then ran DD-RSH-CAM on five of the defect's structures and on the perfect cell, with the atoms held. Those are the states that were stable in r²SCAN or might become so, and the hybrid hasn't tested any other charge. The valence-band top is the perfect cell's highest level, moved by r²SCAN's step from its k-point to the true top, and the gap of 3.7 eV is DD-RSH-CAM's by our DFT code. DD-RSH-CAM's share of exact exchange falls from 100% at short range to 22% at long range, which is the inverse of the crystal's electronic permittivity, and is half way between at 0.3 Å.", "The defect is neutral at every Fermi level, with no level found in the gap. No positive state was found to be stable in the gap. No negative state was found to be stable in the gap (though the crossing (0/−2) lies only 0.21 eV inside the conduction band).", "Counting from the valence-band top, the study from r²SCAN's energies, in HSE06's gap of 2.4 eV, has no level in the gap.", "At a charge of 0, it has 1 O at 1.54 Å, and one O atom has moved 0.8 Å away from it.", "At a charge of 0, DD-RSH-CAM leaves a force of 1.8 eV/Å, net of any in the perfect cell, on an atom, so that state might gain up to some tenths of an eV by relaxing.", "The remaining notes are on the crystal's structure and ground state.", "The crystal lies 9 meV per atom above another structure of this formula, a measured one (COD 2300450) in space group P6_3mc."]}, "run_times": {"this_property": ["Our DFT code, r²SCAN DFPT permittivity and Born charges with their ground state (2 atoms, 10×10×10 k-mesh, further k-points of its own for the field's response): 15 s on 4 vCPUs (Intel Xeon Platinum 8488C).", "Our DFT code, RPA@r²SCAN dielectric matrix at one q-point with its ground state (2 atoms, 16 k-points, 212 empty bands, 150 eV screening cutoff): 2 s on 4 vCPUs (AMD EPYC).", "Our DFT code, DD-RSH-CAM single point (2 atoms, 9×9×9 k-mesh): 8 s on 16 vCPUs (AMD EPYC).", "Our DFT code, r²SCAN single point (2 atoms, 7×7×7 k-mesh): 4 s on 4 vCPUs (AMD EPYC).", "Our DFT code, HSE06 single point (2 atoms, 9×9×9 k-mesh): 6 s on 16 vCPUs (AMD EPYC).", "Our DFT code, r²SCAN single point with band energies (2 atoms, 9×9×9 k-mesh, bands at 4 k-points): 6 s on 4 vCPUs (Intel Xeon).", "Our DFT code, r²SCAN DFPT Γ-point phonons, permittivity and Born charges with their ground state (2 atoms, 10×10×10 k-mesh, further k-points of its own for the field's response): 13 s on 4 vCPUs (AMD EPYC).", "pydefect, finite-size charge corrections, 23 runs: 1 to 3 s each on 4 vCPUs, summing to 49 s.", "Its runs, timed or not, include those on the perfect crystal, and the semilocal search for the defect's structures."]}}